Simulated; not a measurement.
{"material": "amorphous Si₂₃Te₇₇", "nominal_atomic_percent": {"Si": 23.0, "Te": 77.0}, "how_its_cells_were_made": "A learned potential (a NEP) cooled 6 melts of about 100 atoms (starting temperature 1200 K) at 0.7 K/ps, under 0.3 GPa, and another, PET-MAD, annealed them. VASP, in r²SCAN+rVV10 without spin, then relaxed each glass's atoms and volume at 0 K. The melts were cooled under a load, which was chosen to bring six trial glasses near their measured densities. So fast a quench leaves more disorder than a real glass has, and the composition may really crystallise or unmix.", "cell": "Number 6 of 6. One cell's values scatter about the glass's.", "atoms_in_the_cell": {"Si": 23, "Te": 77}, "structure": {"method": "A learned potential's quench, last relaxed in r²SCAN+rVV10 by our DFT code.", "cubic_cell_side_angstrom": 15.247, "positions_angstrom": {"Si": [[11.04, 0.0, 2.38], [3.35, 4.8, 2.4], [11.33, 13.45, 13.27], [10.56, 0.33, 13.96], [4.22, 2.79, 11.45], [11.54, 5.34, 12.76], [12.28, 9.18, 13.74], [13.72, 7.94, 3.68], [10.68, 1.85, 12.15], [9.82, 11.72, 12.77], [10.66, 5.66, 3.93], [3.33, 13.39, 2.67], [1.46, 11.04, 5.02], [5.98, 5.93, 11.4], [1.74, 14.29, 14.51], [4.94, 15.24, 9.17], [4.2, 7.2, 10.51], [6.85, 4.07, 3.65], [14.83, 8.74, 7.2], [14.42, 12.5, 7.63], [4.5, 3.77, 9.35], [12.5, 2.41, 4.78], [10.06, 14.09, 9.93]], "Te": [[8.91, 4.74, 2.32], [6.89, 4.67, 9.38], [5.63, 7.97, 1.24], [3.27, 6.6, 0.56], [0.65, 7.06, 13.04], [11.37, 6.18, 10.38], [13.35, 12.67, 14.59], [8.99, 13.93, 1.66], [9.41, 1.29, 10.03], [1.36, 14.26, 10.59], [14.61, 7.18, 1.46], [6.17, 12.2, 6.88], [13.04, 2.32, 11.33], [10.49, 7.76, 7.36], [14.78, 10.33, 3.39], [14.89, 15.01, 13.39], [12.32, 13.8, 10.97], [1.6, 2.96, 14.49], [7.59, 8.05, 8.61], [6.43, 15.15, 3.72], [14.36, 0.93, 3.95], [9.68, 5.39, 6.26], [11.44, 6.98, 14.66], [5.55, 0.65, 11.51], [12.59, 3.03, 7.25], [5.17, 4.36, 13.19], [0.12, 11.8, 9.88], [12.96, 14.59, 7.51], [11.18, 8.08, 3.37], [1.99, 9.39, 6.79], [7.05, 14.62, 7.85], [10.41, 13.49, 7.49], [3.38, 0.92, 15.07], [1.2, 3.62, 2.2], [10.1, 12.04, 3.91], [0.92, 2.64, 5.27], [5.04, 9.25, 9.36], [2.79, 5.62, 9.08], [8.19, 0.37, 14.72], [5.36, 3.41, 1.76], [14.24, 6.69, 5.84], [8.24, 12.66, 11.02], [9.5, 3.89, 13.06], [15.09, 8.16, 9.63], [8.42, 10.47, 7.32], [13.57, 4.05, 13.42], [1.1, 13.23, 1.5], [3.53, 13.2, 8.97], [3.67, 11.11, 3.78], [7.63, 10.65, 2.96], [7.44, 8.97, 5.08], [4.16, 11.31, 15.01], [7.5, 6.64, 15.01], [11.56, 10.58, 0.48], [5.26, 13.62, 1.02], [3.0, 8.42, 12.39], [8.55, 10.63, 14.68], [15.11, 1.98, 7.79], [11.13, 9.9, 11.59], [12.79, 4.45, 3.3], [6.03, 5.86, 5.27], [6.08, 10.52, 13.2], [13.92, 5.67, 9.56], [3.64, 0.07, 4.24], [14.79, 9.62, 13.56], [3.82, 1.88, 7.85], [1.65, 8.67, 2.01], [13.04, 10.53, 6.82], [6.81, 2.19, 5.31], [12.01, 1.39, 0.53], [0.85, 13.3, 5.88], [1.76, 2.41, 11.61], [2.8, 12.68, 12.84], [7.74, 7.49, 12.33], [3.32, 5.57, 4.79], [10.28, 1.33, 4.4], [12.54, 13.45, 3.38]]}}, "density": {"method": "The volume that VASP's r²SCAN+rVV10 gave after the learned potential's quench.", "known_error": "It was about 4% under the measured density in 32 chalcogenide glasses and films.", "g_per_cm3": 4.91}, "thermal_conductivity": {"method": "Calculated by the harmonic theory of Allen and Feldman, in r²SCAN+rVV10 without spin, by our plane-wave PAW DFT code. That relaxed the cell's atoms again at its volume, to 0.003 eV/Å, and found its force constants by perturbation theory, at 300 eV and Γ. They were interpolated to 4×4×4 wavevectors. The long-ranged forces of the Born charges are left out in this cell, where the filled and empty levels at that k-point, which may be a defect's, lie within 0.5 eV, and the levels there are smeared by 0.05 eV. A mode's diffusivity sums its couplings to the others by the heat flux, and we gave that sum's delta function a Gaussian's standard deviation of 0.3 meV, which is four spacings of the lower half of the modes. The modes have Bose–Einstein statistics, and the structure is frozen at every temperature. Anharmonicity, the long free paths of sound waves, any electrons' heat and a film's interfaces are left out.", "known_error": "It usually reads low, and it failed its check on changes. For about 35 chalcogenide glasses and films at room temperature, it gave a median of about 0.75 of the measured value, and 0.6 to 1.15 for eight in ten. Most bulk selenides read about 0.7, as did Ge₂Sb₂Te₅, the best-measured film, while one laboratory's films and two Te-rich glasses mostly read high. It followed the changes among bulk Ge–Ga–Se glasses, but among like tellurides it did worse than assuming none. Other temperatures are unchecked, and many such glasses soften or crystallise below 600 K.", "cautions": ["Some of these results are doubtful; see the notes after them."], "at_300_k_w_per_m_k": 0.122, "along_x_y_and_z_at_300_k_w_per_m_k": [0.114, 0.13, 0.123], "by_temperature_w_per_m_k": {"100 K": 0.114, "150 K": 0.119, "200 K": 0.121, "250 K": 0.122, "300 K": 0.122, "400 K": 0.123, "500 K": 0.123, "600 K": 0.124}, "notes_on_the_results": {"cautions": ["In this cell, some interpolated modes away from Γ are imaginary, and are left out."]}}, "run_times": ["r²SCAN+rVV10 relaxation, perturbation theory and Allen–Feldman sums in our DFT code (100 atoms): 2,914 s on 16 vCPUs (AMD EPYC)."]}